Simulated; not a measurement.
{"formula": "K3CuZn2F9", "space_group": "C2/m", "property": "magnetic ordering temperature, exchange couplings and magnons", "method": {"name": "r²SCAN+U (U = 3 eV on Cu) fit to collinear orders' energies, with a classical Monte Carlo", "program": "The DFT code and UppASD 6.0.2", "known_error": "Our tests had too few crystals with such spins to give its error."}, "notes": ["The couplings are from the energies of collinear orders, with the relaxed crystal held. 13 runs were made, in cells of up to 60 atoms. The k-meshes have 12 to 24 points.", "The Curie–Weiss temperature is much rougher than an ordering temperature, and can have the wrong sign where couplings compete.", "With the same couplings, quantum spins S would have mean-field and Curie–Weiss temperatures (S + 1)/S times as large as these classical ones.", "With a U the couplings and magnons may still be too strong. Classical spins order too low, which can hide that in the temperature.", "The remaining notes are on the crystal's structure and ground state.", "In our tests on five chlorides and bromides, the gap in r²SCAN with a U was up to 1.5 eV too narrow. We have tested no fluoride, whose gap may be several eV too narrow.", "r²SCAN+U can choose the wrong magnetic order, or give one to a crystal that really has none.", "With a U, an order of the d orbitals can distort a crystal far more than it really does."], "caution": "Some of these results are doubtful; see the notes after them.", "structure": {"cell": {"a": 9.839, "b": 5.754, "c": 7.002, "beta": 91.27}, "sites": [["K", "2a", 0, 0, 0], ["K", "4i", 0.3361, 0, 0.3338], ["Cu", "2c", 0, 0, 0.5], ["Zn", "4i", 0.3312, 0, 0.8332], ["F", "2b", 0, 0.5, 0], ["F", "4e", 0.25, 0.25, 0], ["F", "4i", 0.1539, 0, 0.6689], ["F", "8j", 0.0914, 0.254, 0.3346]], "relaxed_in": "r²SCAN+U (U = 3 eV on Cu)", "starting_structure": "a calculated one from the Alexandria database"}, "values": {"neel_temperature_K": null}, "ground_state": {"method": "r²SCAN+U", "program": "dft", "energy_above_hull_meV_per_atom": 7, "magnetic_order": "antiferromagnetic"}, "notes_on_the_results": {"notes": ["Without a U, this fit gave KCuF₃ five times its measured temperature, so with spins on Cu none of the figures below is given as a value.", "They are fitted to E = −Σ J e·e over pairs of unit vectors, so a positive J favours parallel spins. There are 5 couplings, out to 9.1 Å, which take in those of longer bonds. The fit misses the energies by 0.00 meV per spin, where those energies span 1.8 meV per spin. The spins are Cu 1.0 μB, by the orders' net moments.", "The chief couplings in meV, each with the first atom's number of such neighbours and how their spins lie: Cu–Cu −0.43 (4 at 5.70 Å, opposed), −0.22 (2 at 5.75 Å, parallel), −0.02 (2 at 7.00 Å, parallel), −0.02 (4 at 8.94 Å, opposed), 0.00 (4 at 9.06 Å, parallel).", "All of one atom's couplings add up to: Cu +1.30 meV. In such a sum each counts as positive where it favours this order. In the model, parallel spins lie 1.8 meV per spin above this order, with the structure held.", "This order isn't quite stable in the model, but cooling it in UppASD finds nothing that is lower by a thousandth of its energy.", "In a classical Monte Carlo (UppASD) it orders at 1.7 K, against 5.0 K in mean field. In two directions or three the order has next to no stiffness against a slow twist, since its couplings are weak there, or cancel. The Monte Carlo's figure then rests on what little holds the order together, and on the shape of the sample that was simulated, so it isn't given as a value. Whether and where the real crystal orders would also depend on quantum fluctuations and on the anisotropy, which is left out. The Curie–Weiss temperature is −8.9 K for these classical spins.", "Magnons, by UppASD's linear spin-wave theory without anisotropy: their band is 3.6 meV wide, and long waves travel at 2.7 km/s in the fastest direction. The long waves' speed in the slowest direction couldn't be settled.", "The remaining notes are on the crystal's structure and ground state.", "The crystal's relaxation began in space group P-3m1 with 15 atoms in the primitive cell, and didn't keep that symmetry."]}, "run_times": {"this_property": ["r²SCAN+U single point, 13 runs (spin-polarised): from 12 s (30 atoms, 24 k-points) to 61 s (60 atoms, 12 k-points) on 16 vCPUs, summing to 7.3 min.", "UppASD, classical Heisenberg Monte Carlo temperature scan with the model's ground state and spin waves (2 spins and 16 couplings per cell, supercells of some thousands of spins): 26 s on 16 vCPUs (AMD EPYC).", "Together these used 2.1 vCPU-hours."]}}